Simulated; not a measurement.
{"formula": "La2Y2O", "space_group": "P4/mmm", "property": "relaxed structure and formation energy", "method": {"name": "r²SCAN+rVV10", "program": "dft", "known_error": "On compounds with a large volume per atom in our tests, it missed measured formation enthalpies by 0.06 eV per atom and volumes by 1.7% on average. Its competing phases and elements may have used one too. Put on one zero, their energies agreed within 0.13 meV per atom in nine of ten, but about one magnetic run in fifty ended in another state."}, "notes": ["A learned potential took the relaxation's first steps, and DFT finished it. No distortion of lower symmetry was looked for, except any that an order of spins or orbitals brings, so the crystal may be unstable against one.", "The hull is built from a list of measured and predicted phases of these elements, in the same method. Most of those were relaxed by a learned potential and then loosely by DFT, which in a few left the potential's cell as it was.", "In our tests the cohesive energies of 22 transition metals missed by 0.4 eV per atom on average, and a compound carries its elements' errors in proportion.", "The states at the Fermi level are averaged over about 0.1 eV.", "A label such as Y1 counts that element's sites, in the structure's order.", "Our list of phases has no other structure of this formula, so none was compared."], "structure": {"cell": {"a": 5.36, "c": 4.613}, "sites": [["La", "2e", 0, 0.5, 0.5], ["Y", "1a", 0, 0, 0], ["Y", "1c", 0.5, 0.5, 0], ["O", "1b", 0, 0, 0.5]], "relaxed_in": "r²SCAN+rVV10", "before_relaxation": {"source": "a calculated one from the Alexandria database", "space_group": "P4/mmm", "cell": {"a": 5.344, "c": 4.703}, "sites": [["La", "2e", 0, 0.5, 0.5], ["Y", "1a", 0, 0, 0], ["Y", "1c", 0.5, 0.5, 0], ["O", "1b", 0, 0, 0.5]]}}, "values": {"formation_energy_eV_per_atom": -1.258, "energy_above_hull_meV_per_atom": 49, "cohesive_energy_eV_per_atom": 5.26, "band_gap_eV": 0.0, "states_at_fermi_level_per_eV_per_atom": 0.72, "unenhanced_sommerfeld_coefficient_mJ_per_K2_per_mol_of_atoms": 1.71, "density_g_per_cm3": 5.91, "volume_Å3_per_atom": 26.5, "magnetic_order": "none", "dimensions_of_bonding": 3, "is_polar": false, "nearest_neighbours_Å": {"Y–O": 2.31, "La–O": 2.68, "La–Y": 3.54}, "neighbours": {"La": "2 O at 2.68 Å (180° apart), 8 Y at 3.54 Å and 4 La at 3.79 Å", "Y1": "2 O at 2.31 Å (180° apart), 8 La at 3.54 Å and 4 Y at 3.79 Å", "Y2": "8 La at 3.54 Å and 4 Y at 3.79 Å [cuboctahedron]", "O": "2 Y at 2.31 Å (180° apart) and 4 La at 2.68 Å [OY₂La₄ octahedron]"}, "lowest_mixture_of_other_formulas": [{"formula": "La", "share_of_atoms": 0.4}, {"formula": "Y2O3", "space_group": "Ia-3", "share_of_atoms": 0.333, "formation_energy_eV_per_atom": -3.922, "structure_is_from": "the Materials Project"}, {"formula": "Y", "share_of_atoms": 0.267}], "energy_above_that_mixture_meV_per_atom": 49}, "notes_on_the_results": {"notes": ["The formation energy is relative to double hcp La, hcp Y (ferromagnetic in r²SCAN+rVV10, unlike the real metal; the moments lower it by about 40 meV per atom) and O₂ molecules.", "The relaxed crystal is itself among the listed phases, one from Alexandria.", "No lower state came from starting with parallel or opposed spins."]}, "run_times": {"relaxation_and_ground_state": ["The learned potential PET-MAD, first guess at the structure, which DFT may not use (5 atoms): 12 s on 4 vCPUs (AMD EPYC).", "r²SCAN+rVV10 single point, 11 runs: from 4 s (5 atoms, 250 k-points, light settings) to 38 s (10 atoms, 128 k-points, spin-polarised, light settings) on 4 vCPUs, summing to 2.6 min.", "r²SCAN+rVV10 relaxation, 2 runs (5 atoms, 4 steps): 11 s (288 k-points) and 24 s (686 k-points) on 4 vCPUs (Intel Xeon).", "r²SCAN+rVV10 single point with band energies (5 atoms, 320 k-points, bands at 156 k-points): 20 s on 4 vCPUs (Intel Xeon).", "Together these used 15 vCPU-minutes."]}}